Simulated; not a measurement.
{"formula": "KLiIn2O4", "space_group": "Cmcm", "property": "relaxed structure and formation energy", "method": {"name": "r²SCAN", "program": "dft", "known_error": "On oxides and halides in our tests, it missed measured formation enthalpies by 0.07 eV per atom and volumes by 1% on average. Its competing phases and elements may have used any of our builds. Put on one zero, their energies agreed within 0.13 meV per atom in nine of ten, but about one magnetic run in fifty ended in another state."}, "notes": ["A learned potential took the relaxation's first steps, and DFT finished it. No distortion of lower symmetry was looked for, except any that an order of spins or orbitals brings, so the crystal may be unstable against one.", "The hull is built from a list of measured and predicted phases of these elements, in the same method. Most of those were relaxed by a learned potential and then loosely by DFT, which in a few left the potential's cell as it was.", "A label such as O1 counts that element's sites, in the structure's order.", "The formation energy is relative to bcc K, bcc Li, tetragonal In and O₂ molecules.", "Our list of phases has no other structure of this formula, so none was compared.", "The gap of an oxide of Zn, Cd, In or tetravalent Sn in r²SCAN is often half the real one."], "values": {"formation_energy_eV_per_atom": -1.839, "energy_above_hull_meV_per_atom": 44, "cohesive_energy_eV_per_atom": 4.16, "band_gap_eV": 1.8, "gap_is_direct": false, "least_direct_gap_eV": 1.82, "density_g_per_cm3": 5.58, "volume_Å3_per_atom": 12.62, "magnetic_order": "none", "dimensions_of_bonding": 3, "is_polar": false, "nearest_neighbours_Å": {"Li–O": 1.87, "In–O": 2.16, "K–O": 2.67}, "neighbours": {"K": "8 O (2 at 2.67, 4 at 2.80 and 2 at 3.01 Å) and 2 Li at 2.94 Å [1 more O at 3.38 Å]", "Li": "4 O (2 at 1.87 and 2 at 1.90 Å) [LiO₄ tetrahedron, angles 104 to 123°]", "In": "6 O (1 at 2.16, 3 at 2.19 and 2 at 2.31 Å) [InO₆ octahedron, angles 81 to 98°]", "O1": "4 In at 2.31 Å and 2 K at 3.01 Å", "O2": "2 Li at 1.90 Å (120° apart), 2 In at 2.19 Å and 2 K at 2.67 Å", "O3": "1 Li at 1.87 Å, 3 In (1 at 2.16 and 2 at 2.19 Å) and 2 K at 2.80 Å"}, "shortest_distances_of_other_pairs_Å": {"Li–In": 2.74, "In–In": 3.23, "K–K": 3.3, "Li–Li": 3.3, "K–In": 3.6}, "lowest_mixture_of_other_formulas": [{"formula": "KInO2", "space_group": "R-3m", "share_of_atoms": 0.5, "formation_energy_eV_per_atom": -1.816, "structure_is_from": "the Materials Project"}, {"formula": "LiInO2", "space_group": "I4_1/amd", "share_of_atoms": 0.5, "formation_energy_eV_per_atom": -1.95, "structure_is_from": "the Materials Project"}], "energy_above_that_mixture_meV_per_atom": 44}, "structure": {"cell": {"a": 3.3, "b": 10.957, "c": 11.174}, "sites": [["K", "4c", 0, 0.1013, 0.25], ["Li", "4c", 0, 0.8235, 0.25], ["In", "8f", 0, 0.3655, 0.0588], ["O", "4a", 0, 0, 0], ["O", "4c", 0, 0.4099, 0.25], ["O", "8f", 0, 0.2577, 0.6028]], "relaxed_in": "r²SCAN", "before_relaxation": {"source": "a calculated one from the Alexandria database", "space_group": "Cmcm", "cell": {"a": 3.351, "b": 11.128, "c": 11.349}, "sites": [["K", "4c", 0, 0.1007, 0.25], ["Li", "4c", 0, 0.8252, 0.25], ["In", "8f", 0, 0.3651, 0.0585], ["O", "4a", 0, 0, 0], ["O", "4c", 0, 0.4111, 0.25], ["O", "8f", 0, 0.2572, 0.6028]]}}, "notes_on_the_results": {"notes": ["Through its 4 O, Li shares edges with 4 In, and corners with 2 Li (Li–O–Li 120°) and 2 In. Through its 6 O, In shares edges with 2 Li and 5 In, and corners with 1 Li and 3 In (In–O–In 154 to 180°). That count leaves out K.", "No moments survive from a start with parallel spins.", "The band gap is indirect, from a point near k = (0.14, 1, 0) to Γ. The least direct gap lies at Γ. Here k is in the reciprocal axes of the conventional cell."]}, "run_times": {"relaxation_and_ground_state": ["The learned potential PET-MAD, first guess at the structure, which DFT may not use (16 atoms): 9 s on 4 vCPUs (AMD EPYC).", "r²SCAN single point, 2 runs (16 atoms): 17 s (48 k-points, spin-polarised) and 24 s (192 k-points) on 4 vCPUs (Intel Xeon).", "r²SCAN relaxation (16 atoms, 48 k-points, 5 steps): 17 s on 4 vCPUs (Intel Xeon).", "r²SCAN single point with band energies (16 atoms, 48 k-points, bands at 85 k-points): 12 s on 16 vCPUs (Intel Xeon).", "r²SCAN single point with band energies (16 atoms, 48 k-points, bands at 11 k-points): 14 s on 4 vCPUs (Intel Xeon).", "Together these used 8.6 vCPU-minutes."]}}